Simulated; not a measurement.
{"formula": "ScRhGa", "space_group": "Pnma", "property": "optical response and colour of a metal", "method": {"name": "r²SCAN", "program": "dft", "known_error": "In our tests on 21 metals, its reflectance near 633 nm missed the measured one by 4 percentage points in the median, but by 19 to 28 in copper, TiN and AuAl₂, and in an earlier test by 38 in VN."}, "notes": ["The spectrum is that of independent particles, without local fields or spin–orbit coupling. The free electrons' damping isn't calculated, but taken as 0.1 eV. The transitions between bands are smeared by 0.1 eV, and their lifetimes, which would smooth peaks and dips, are left out.", "A reflectance is a flat surface's at normal incidence, and the colour is that of its mirror reflection in daylight. They and ε are means over polarisations. The film is free-standing and has that mean ε, and the sunlight is AM1.5G. The sphere is far smaller than the wavelength, and a value for a range is a mean over photon energy.", "The lowest plasmon is taken as the first energy at which ε₁ rises through zero with an ε₂ under 2, or under 5 if that zero is sharp. The strongest peak of energy loss can lie far higher. Over 8 eV ε₁ often grazes zero, so the plasmon can be many eV wide, and another zero could have counted. Its energy hasn't been tested against measurement."], "structure": {"cell": {"a": 6.642, "b": 4.336, "c": 7.056}, "sites": [["Sc", "4c", 0.0086, 0.25, 0.1957], ["Rh", "4c", 0.3365, 0.25, 0.9421], ["Ga", "4c", 0.21, 0.25, 0.6087]], "relaxed_in": "r²SCAN", "starting_structure": "a calculated one from the Alexandria database"}, "values": {"unscreened_plasma_energy_of_free_electrons_eV": 3.38, "least_unscreened_plasma_energy_over_polarisations_eV": 2.76, "polarisation_of_plasmon_and_onset": "along b", "lowest_plasmon_eV": 14.6, "interband_onset_eV": null, "reflectance_percent": {"450 nm": 51, "550 nm": 51, "633 nm": 51, "650 nm": 52}, "permittivity_at_633_nm": {"ε1": 2.3, "ε2": 19}, "interband_ε2": {"0.5 eV": 44, "0.75 eV": 38, "1 eV": 27, "1.25 eV": 25, "1.5 eV": 25, "2 eV": 18, "3 eV": 15, "5 eV": 8.7}, "colour_CIELAB": {"L*": 77, "a*": 1, "b*": 0, "C*": 1}, "sunlight_absorbed_by_an_opaque_piece_percent": 45, "daylight_through_a_10_nm_film_percent": 24, "width_of_hyperbolic_range_eV": 0.0, "absorption_of_a_small_sphere_in_water_um2_per_um3": {"400 to 700 nm": 14, "700 to 1350 nm": 5.3}, "mean_interband_ε2_from_800_to_2500_nm": 31}, "ground_state": {"method": "r²SCAN", "program": "dft", "energy_above_hull_meV_per_atom": 27, "magnetic_order": "none"}, "notes_on_the_results": {"notes": ["The free electrons' plasma energy is 3.38 eV (3.2 along a, 4.0 along b and 2.8 along c). The plasmon is given for light polarised along b, where the crystal conducts best. That polarisation's ε₁ first rises through zero at 1.06 eV, but with an ε₂ of 18 that is too damped to count as a plasmon. The lowest zero that is sharp, or has little loss, is the plasmon at 14.60 eV.", "For light polarised along b, the ε₂ of the transitions between bands is already over 1 at 0.3 eV, the lowest energy that is looked at, so no onset is given. A clear window, in which it stays under 1 just above the plasmon, is looked for only where the plasmon lies under 5 eV.", "At 633 nm, by axis, ε is −2.3 + 18i along a, 3.7 + 17i along b and 5.5 + 21i along c. Depending on the polarisation, it reflects 55% along a, 48% along b and 51% along c, a contrast of 7 points.", "The absorption of a small sphere of it in water has no strong, clear peak between 0.5 and 5 eV, but rises to 63 μm² per μm³ by 5 eV. The sphere's plasmon needs ε₁ near −3.5 and a small ε₂.", "From 1.70 eV to 3.27 eV, ε₁ is negative for one polarisation and positive for another, and that is the widest of several such stretches. But to count as hyperbolic it has to be larger in size than ε₂ in both, and no such range is 0.05 eV wide. Within that stretch it comes nearest at 2.67 eV, where ε is 5.0 + 15i along a, 3.7 + 18i along b and −5.7 + 17i along c.", "The remaining notes are on the crystal's structure and ground state.", "Another structure of this formula, one built by analogy with a form of YRhGa, in space group Pnma too but with its atoms arranged differently, lies 8 meV per atom below the crystal."]}, "run_times": {"this_property": ["r²SCAN single point with independent-particle optics (12 atoms, 300 k-points, 150-point k-mesh for the optics, 185 bands, k·p interpolation between the k-points): 2.2 min on 4 vCPUs (Intel Xeon)."]}}